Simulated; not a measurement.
{"material": "amorphous SiO₂/largely crystalline HfO₂ with an oxide layer of 75% Sr and 25% Ta", "family": "dipole layers between amorphous silica and largely crystalline hafnia", "design": {"dopant": "Sr", "codopant": "Ta", "share": 25}, "added_cations_1e14_per_cm2": {"Sr": 5.44, "Ta": 1.81}, "method": "Learned potentials made this structure. NEP89 quenched the two films, and PET-MAD relaxed them, and then, with every mass set to 25 u, melted the middle of the stack at 5000 K, held it at 3200 K for 4.5 ps, cooled it to 1400 K in 9 ps and then to 100 K, and relaxed it. r²SCAN at 500 eV (PAW, Γ point, dipole correction) then relaxed it for up to 12 steps, towards 0.12 eV/Å. Atoms tagged 0 stayed where the potentials put them, and those tagged 2 moved as one body. The undoped stacks' and crystalline oxides' values were calculated beforehand in the DFT code, with the same PAW files. A threshold shift is the vacuum step of a blank, which is the same stack with a layer of HfO₂, less this stack's.", "check_against_measurements": "This method missed its check: for six elements, differences between mean shifts were 0.32 V off, where 0.25 was allowed and predicting no change gives 0.44. That supports a large change's direction, and not its size. The other quantities are unchecked. Measured with Sr alone, in other stacks: the most negative of five caps of unknown dose (Kirsch et al., Applied Physics Letters, 2008), whose shifts were 0.25 to 0.6 V in size (Sivasubramani et al., VLSI Symposium 2007).", "limits": "There is no silicon channel, gate metal or fixed charge, and the layer was put at the interface by hand. The potentials have no explicit long-range electrostatics. PET-MAD's energies favour large dipoles more than r²SCAN's do, so it probably exaggerates differences between layers. The slab's free faces can set its gap. The melt's height is fixed by an assumed volume for each oxide, which the added thickness mostly repeats.", "note": "This is one small glass. Its step scatters from glass to glass by 0.6 to 1.2 V, depending on the layer, so only the mean of many is a prediction. A state's shares are as the DFT code divides it among the atoms, and another division would give other shares.", "zero_of_the_shifts": "The blank only adds HfO₂ to HfO₂, which should shift nothing, yet its vacuum step lies 0.26 ± 0.05 V from that of the stack with no layer, for an unknown cause. So the zero of these shifts is unsure by about that much, and those from the blank were mostly more negative than the measured ones.", "threshold_shift_of_all_cells_V": {"mean": -0.908, "standard_error": 0.078, "cells": 128, "mean_from_the_stack_with_no_layer": -0.643}, "r2SCAN": {"vacuum_step_hafnia_less_silica_eV": -0.363, "slab_gap_eV": 4.195, "highest_filled_state_shares": {"O": 0.95, "Si": 0.05, "Hf": 0.0, "Sr": 0.01, "Ta": 0.0}, "lowest_empty_state_shares": {"O": 0.38, "Si": 0.0, "Hf": 0.52, "Sr": 0.01, "Ta": 0.09}, "threshold_shift_V": -1.477, "largest_force_left_eV_per_angstrom": 0.053, "dopants": {"Sr": {"effective_coordination_number": 5.6, "oxygen_bond_angstrom": 2.555, "share_of_its_oxygens_on_Si": 0.47, "share_of_its_oxygens_on_Hf": 0.66}, "Ta": {"effective_coordination_number": 4.37, "oxygen_bond_angstrom": 1.908, "share_of_its_oxygens_on_Si": 0.33, "share_of_its_oxygens_on_Hf": 0.56}}, "Si_O_Si_bridges": 40, "oxygens_on_one_Si": 16, "O_O_bonds": 0}, "structure_from_the_learned_potentials": {"cell_angstrom": [10.5, 10.5, 30.0], "elements": "O Si O Si O O Si Si O Si O Si O O O O Si O O O O Si Si O O O Si O O O O O Si O O O O Si O O O O Si O O Si Si Si O O O Si O O Si O O O O O O Si Si O O O O O Si Si Si Si O Hf O O Hf O O O Hf Hf O O O Hf O Hf O Hf O O Hf O O O O Hf O O O O O Hf Hf O O Hf Hf O O Hf Hf O Hf O O Hf O O O O O O O O Hf O Hf O Hf O O O O O O Hf O O O Hf Hf Hf Sr Sr O O O Ta Sr O O O O O Sr Ta O O O Sr Sr", "tags": "0011100001111100010101111001100101010111011010111111001101100000000000111122222221121211112122221211111121212222222221211112222111221212111121111111111111111111111", "positions_angstrom": [[10.264, 2.8, 5.731], [2.263, 7.018, 7.275], [5.168, 5.437, 12.829], [6.803, 0.685, 12.465], [3.7, 6.478, 11.04], [3.798, 2.827, 8.52], [10.419, 5.594, 7.771], [8.931, 3.667, 6.24], [3.517, 6.931, 6.272], [4.905, 5.386, 11.199], [6.335, 2.363, 9.31], [4.851, 2.606, 9.762], [8.84, 4.365, 11.441], [4.134, 8.943, 10.25], [2.628, 7.058, 8.856], [5.298, 7.05, 8.096], [6.586, 6.3, 8.688], [7.949, 10.391, 13.204], [7.691, 7.498, 8.753], [9.06, 6.862, 11.031], [1.378, 5.684, 7.092], [2.522, 2.52, 16.033], [6.445, 6.927, 16.224], [9.316, 2.281, 10.194], [0.507, 0.167, 11.401], [4.754, 1.205, 6.579], [3.985, 2.627, 6.916], [6.343, 10.265, 11.111], [3.38, 2.368, 14.618], [5.816, 10.239, 8.55], [1.142, 0.468, 6.361], [0.386, 8.272, 14.055], [9.658, 3.0, 8.801], [10.356, 5.674, 15.323], [2.437, 2.69, 6.368], [1.572, 3.763, 16.309], [10.167, 6.987, 8.547], [9.314, 5.728, 12.18], [4.547, 3.856, 10.799], [5.436, 1.031, 13.289], [7.506, 3.908, 5.454], [1.617, 8.335, 10.804], [5.031, 10.269, 10.121], [3.308, 9.922, 7.671], [9.649, 2.506, 13.083], [5.055, 7.336, 6.509], [0.627, 9.573, 10.305], [9.1, 7.569, 9.604], [6.16, 5.843, 10.212], [7.382, 2.092, 11.864], [9.518, 9.096, 9.93], [4.542, 6.157, 14.171], [1.452, 8.335, 6.767], [1.031, 9.946, 8.768], [3.029, 7.722, 10.264], [4.251, 1.149, 10.368], [5.306, 8.948, 6.285], [3.069, 6.762, 13.803], [8.353, 5.961, 13.416], [5.923, 6.235, 5.643], [10.247, 4.506, 8.953], [1.723, 9.815, 7.346], [6.281, 4.722, 6.215], [6.855, 5.044, 7.704], [4.933, 3.802, 6.287], [8.547, 2.899, 7.622], [9.44, 5.187, 6.55], [0.447, 2.175, 8.216], [0.943, 2.064, 6.646], [4.836, 10.209, 7.244], [4.888, 1.644, 14.687], [8.86, 2.784, 11.739], [8.252, 7.793, 19.459], [9.099, 8.617, 17.701], [0.614, 6.351, 24.483], [0.609, 8.792, 24.545], [9.363, 2.405, 24.122], [2.36, 6.4, 22.524], [4.109, 6.35, 24.482], [2.361, 1.152, 22.54], [2.36, 7.646, 24.114], [8.59, 3.112, 18.614], [0.748, 7.618, 20.351], [9.36, 9.125, 22.731], [4.28, 5.292, 15.553], [5.862, 2.404, 24.122], [7.431, 10.172, 20.94], [5.819, 0.983, 20.407], [9.655, 4.754, 18.628], [2.243, 6.207, 20.455], [5.857, 6.404, 22.524], [10.275, 1.953, 19.202], [0.613, 4.987, 23.006], [2.36, 3.87, 22.725], [7.611, 8.793, 24.546], [0.611, 3.549, 24.541], [4.764, 5.231, 18.369], [9.36, 7.648, 24.115], [0.61, 10.394, 20.883], [4.362, 10.207, 20.938], [5.747, 7.19, 14.716], [9.138, 2.438, 16.824], [3.314, 7.74, 19.556], [9.503, 6.348, 20.019], [4.111, 10.239, 23.022], [7.77, 2.109, 20.214], [9.363, 6.4, 22.528], [0.648, 5.403, 17.15], [7.612, 10.24, 23.025], [5.862, 3.875, 22.727], [7.612, 1.107, 24.499], [2.361, 2.402, 24.123], [0.611, 10.239, 23.023], [9.364, 3.87, 22.723], [7.614, 4.987, 23.004], [0.614, 1.105, 24.499], [4.109, 8.791, 24.543], [10.356, 0.819, 17.26], [4.112, 1.105, 24.498], [3.764, 2.478, 17.156], [4.035, 5.198, 20.906], [5.952, 2.742, 15.27], [9.577, 9.973, 16.077], [5.862, 9.129, 22.735], [7.614, 3.55, 24.537], [5.861, 1.156, 22.54], [5.86, 7.647, 24.114], [1.971, 6.756, 16.228], [9.197, 0.606, 20.371], [4.775, 2.664, 20.286], [4.11, 4.986, 23.006], [2.36, 9.125, 22.732], [2.175, 5.548, 18.531], [9.362, 1.151, 22.542], [0.544, 9.536, 18.204], [7.609, 6.352, 24.477], [5.466, 0.198, 18.52], [1.842, 9.344, 19.616], [0.648, 5.014, 20.883], [4.66, 0.405, 15.725], [4.11, 3.548, 24.539], [5.337, 4.019, 16.774], [3.502, 6.942, 17.586], [5.696, 4.392, 19.971], [8.418, 3.949, 14.818], [8.285, 8.239, 14.047], [10.204, 6.999, 18.031], [8.72, 10.457, 18.536], [7.781, 7.829, 16.356], [1.153, 6.667, 14.256], [7.915, 0.568, 9.235], [0.393, 5.812, 12.675], [1.639, 1.15, 16.245], [3.244, 9.049, 17.435], [2.639, 0.649, 18.921], [6.602, 3.452, 18.283], [2.157, 2.476, 20.42], [3.924, 0.274, 17.513], [6.859, 5.348, 16.299], [5.43, 7.471, 17.346], [7.537, 5.155, 20.614], [5.928, 8.118, 20.322], [0.042, 0.344, 13.658]]}, "structure_after_r2SCAN": {"cell_angstrom": [10.5, 10.5, 30.0], "elements": "O Si O Si O O Si Si O Si O Si O O O O Si O O O O Si Si O O O Si O O O O O Si O O O O Si O O O O Si O O Si Si Si O O O Si O O Si O O O O O O Si Si O O O O O Si Si Si Si O Hf O O Hf O O O Hf Hf O O O Hf O Hf O Hf O O Hf O O O O Hf O O O O O Hf Hf O O Hf Hf O O Hf Hf O Hf O O Hf O O O O O O O O Hf O Hf O Hf O O O O O O Hf O O O Hf Hf Hf Sr Sr O O O Ta Sr O O O O O Sr Ta O O O Sr Sr", "tags": "0011100001111100010101111001100101010111011010111111001101100000000000111122222221121211112122221211111121212222222221211112222111221212111121111111111111111111111", "positions_angstrom": [[10.264, 2.8, 5.731], [2.263, 7.018, 7.275], [5.14, 5.356, 12.814], [6.805, 0.613, 12.408], [3.72, 6.45, 11.012], [3.798, 2.827, 8.52], [10.419, 5.594, 7.771], [8.931, 3.667, 6.24], [3.517, 6.931, 6.272], [4.916, 5.35, 11.183], [6.344, 2.331, 9.272], [4.866, 2.577, 9.746], [8.753, 4.306, 11.392], [4.149, 8.923, 10.245], [2.628, 7.058, 8.856], [5.298, 7.05, 8.096], [6.586, 6.3, 8.688], [7.953, 10.355, 13.172], [7.691, 7.498, 8.753], [9.024, 6.82, 11.002], [1.378, 5.684, 7.092], [2.407, 2.288, 15.838], [6.378, 6.721, 16.168], [9.308, 2.239, 10.165], [0.525, 0.167, 11.378], [4.754, 1.205, 6.579], [3.985, 2.627, 6.916], [6.392, 10.206, 11.042], [3.268, 2.172, 14.42], [5.816, 10.239, 8.55], [1.142, 0.468, 6.361], [0.351, 8.156, 13.945], [9.658, 3.0, 8.801], [10.252, 5.537, 15.198], [2.437, 2.69, 6.368], [1.433, 3.522, 16.065], [10.167, 6.987, 8.547], [9.247, 5.662, 12.134], [4.574, 3.825, 10.774], [5.372, 0.887, 13.127], [7.506, 3.908, 5.454], [1.633, 8.325, 10.801], [5.05, 10.244, 10.106], [3.308, 9.922, 7.671], [9.658, 2.454, 13.021], [5.055, 7.336, 6.509], [0.64, 9.556, 10.303], [9.097, 7.557, 9.603], [6.169, 5.836, 10.208], [7.362, 2.042, 11.842], [9.533, 9.076, 9.939], [4.456, 6.058, 14.132], [1.452, 8.335, 6.767], [1.031, 9.946, 8.768], [3.044, 7.706, 10.266], [4.27, 1.122, 10.348], [5.306, 8.948, 6.285], [3.002, 6.65, 13.713], [8.28, 5.907, 13.36], [5.923, 6.235, 5.643], [10.247, 4.506, 8.953], [1.723, 9.815, 7.346], [6.281, 4.722, 6.215], [6.855, 5.044, 7.704], [4.933, 3.802, 6.287], [8.547, 2.899, 7.622], [9.44, 5.187, 6.55], [0.447, 2.175, 8.216], [0.943, 2.064, 6.646], [4.836, 10.209, 7.244], [4.776, 1.466, 14.516], [8.84, 2.73, 11.699], [8.185, 7.484, 19.307], [9.067, 8.32, 17.591], [0.488, 5.994, 24.277], [0.483, 8.435, 24.338], [9.238, 2.047, 23.916], [2.234, 6.043, 22.318], [3.984, 5.992, 24.275], [2.235, 0.795, 22.334], [2.234, 7.289, 23.907], [8.495, 2.823, 18.445], [0.669, 7.306, 20.216], [9.234, 8.768, 22.525], [4.161, 5.181, 15.514], [5.737, 2.047, 23.916], [7.316, 9.836, 20.73], [5.699, 0.624, 20.202], [9.536, 4.474, 18.418], [2.146, 5.88, 20.25], [5.732, 6.047, 22.318], [10.162, 1.668, 19.05], [0.487, 4.63, 22.8], [2.235, 3.513, 22.519], [7.486, 8.436, 24.34], [0.485, 3.192, 24.335], [4.682, 4.947, 18.245], [9.235, 7.291, 23.909], [0.48, 10.071, 20.69], [4.21, 9.856, 20.714], [5.623, 7.092, 14.715], [9.048, 2.148, 16.668], [3.203, 7.424, 19.362], [9.417, 6.03, 19.867], [3.985, 9.882, 22.816], [7.623, 1.791, 20.016], [9.238, 6.043, 22.321], [0.554, 5.143, 16.987], [7.486, 9.883, 22.819], [5.737, 3.518, 22.521], [7.486, 0.75, 24.293], [2.236, 2.045, 23.916], [0.485, 9.882, 22.817], [9.239, 3.513, 22.517], [7.488, 4.63, 22.798], [0.488, 0.748, 24.293], [3.983, 8.434, 24.337], [10.27, 0.532, 17.118], [3.986, 0.748, 24.292], [3.628, 2.253, 16.972], [3.901, 4.82, 20.713], [5.83, 2.563, 15.104], [9.506, 9.701, 15.925], [5.736, 8.772, 22.529], [7.489, 3.192, 24.331], [5.736, 0.799, 22.334], [5.734, 7.29, 23.907], [1.862, 6.534, 16.097], [9.072, 0.323, 20.208], [4.681, 2.313, 20.069], [3.985, 4.629, 22.8], [2.234, 8.768, 22.526], [2.109, 5.229, 18.325], [9.236, 0.794, 22.335], [0.498, 9.239, 18.039], [7.483, 5.995, 24.271], [5.368, -0.08, 18.296], [1.76, 9.045, 19.488], [0.549, 4.677, 20.669], [4.548, 0.2, 15.514], [3.984, 3.19, 24.332], [5.237, 3.783, 16.636], [3.449, 6.63, 17.408], [5.601, 4.044, 19.818], [8.346, 3.822, 14.712], [8.261, 8.199, 14.027], [10.171, 6.715, 17.931], [8.662, 10.155, 18.37], [7.739, 7.575, 16.257], [1.084, 6.542, 14.165], [7.939, 0.527, 9.179], [0.33, 5.682, 12.582], [1.518, 0.915, 16.017], [3.234, 8.742, 17.178], [2.526, 0.346, 18.693], [6.512, 3.183, 18.091], [2.09, 2.198, 20.199], [3.821, -0.017, 17.298], [6.744, 5.129, 16.154], [5.421, 7.202, 17.369], [7.448, 4.808, 20.442], [5.831, 7.748, 20.074], [0.089, 0.29, 13.638]]}, "run_times": ["melt and quench of 2 cells with the learned potential PET-MAD, 64 runs (163 atoms): 2,571 to 5,003 s each on 4 vCPUs (AMD EPYC, Intel Xeon).", "r²SCAN relaxation, 128 runs (163 atoms): 130 to 856 s each on 16 vCPUs (AMD EPYC, Intel Xeon).", "HSE06 single point, 4 runs (163 atoms): 419 to 709 s each on 16 vCPUs (AMD EPYC, Intel Xeon)."]}